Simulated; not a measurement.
{"formula": "YSc5Se6", "space_group": "C2/m", "property": "band gap", "method": {"name": "HSE06, without phonons or spin–orbit coupling", "program": "dft", "known_error": "In our tests HSE06 closed several narrow gaps, of up to 0.3 eV, and an optical one of 0.75 eV. A zero can also be false where the real crystal has a lower symmetry."}, "notes": ["The calculation keeps the crystal's symmetry, so it could miss a gap that needs orbitals or charges to order, or atoms to pair."], "structure": {"cell": {"a": 6.747, "b": 11.71, "c": 6.756, "beta": 109.51}, "sites": [["Y", "2a", 0, 0, 0], ["Sc", "2d", 0, 0.5, 0.5], ["Sc", "4g", 0, 0.3348, 0], ["Sc", "4h", 0, 0.16, 0.5], ["Se", "4i", 0.2585, 0, 0.7473], ["Se", "8j", 0.2434, 0.3281, 0.7436]], "relaxed_in": "r²SCAN", "starting_structure": "a calculated one from the Alexandria database"}, "values": {"band_gap_eV": 0.0}, "ground_state": {"method": "r²SCAN", "program": "dft", "energy_above_hull_meV_per_atom": 36, "band_gap_eV": 0.0, "magnetic_order": "none"}, "run_times": {"this_property": ["HSE06 single point with band energies (12 atoms, 4×4×4 k-mesh, bands at 8 k-points): 54 s on 16 vCPUs (AMD EPYC)."]}}